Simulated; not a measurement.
{"formula": "Mn3SnBr8", "space_group": "R-3m", "property": "refractive index and optical absorption", "method": {"name": "r²SCAN+U+rVV10 by independent particles, moved to HSE06's gap, without excitons, local fields, phonons or spin–orbit coupling", "program": "dft", "known_error": "We have no test on magnets, and in our tests on 54 other crystals with direct gaps over 1.2 eV, it missed the refractive index measured below the gap by 3% on average."}, "notes": ["In a magnet one shift for all transitions is crude, and those within an ion's own shell, which colour many such crystals, are missing. Local fields would lower the index and the absorption most for light polarised perpendicular to its layers. In our tests on four layered semiconductors, that index less the one within the layers was 0.2 to 0.6 too high, so a large birefringence may be half the real one, and a small one many times too small or of the wrong sign.", "The onsets share the error of HSE06's gap. We have no test on such magnets, and in our tests on 44 magnetic insulators of 3d metals HSE06 missed the measured gap by 0.7 eV on average.", "The remaining notes are on the crystal's structure and ground state.", "In our tests on five chlorides and bromides, the gap in r²SCAN with a U was up to 1.5 eV too narrow.", "r²SCAN+U+rVV10 can choose the wrong magnetic order, or give one to a crystal that really has none."], "values": {"refractive_index_at_long_wavelengths": 2.06, "electronic_permittivity": 4.23, "refractive_index_at_589_nm": 2.13, "refractive_index_at_589_nm_by_polarisation": {"across c": 2.16, "along c": 2.07}, "birefringence_at_long_wavelengths": 0.081, "birefringence_at_589_nm": 0.095, "abbe_number": 19, "onset_of_direct_absorption_at_1_per_μm_eV": 3.79, "onset_above_band_gap_eV": 0.36, "onset_of_direct_absorption_at_10_per_μm_eV": 4.15, "direct_absorption_at_589_nm_per_μm": 0, "efficiency_of_an_ideal_solar_cell_0.5_μm_thick_by_direct_absorption_percent": 0.3}, "structure": {"cell": {"a": 7.987, "c": 18.785}, "sites": [["Mn", "9d", 0.5, 0, 0.5], ["Sn", "3b", 0, 0, 0.5], ["Br", "6c", 0, 0, 0.2466], ["Br", "18h", 0.154, 0.846, 0.0842]], "relaxed_in": "r²SCAN+U+rVV10 (U = 1.7 eV on Mn)", "starting_structure": "a calculated one from the Alexandria database"}, "ground_state": {"method": "r²SCAN+U+rVV10", "program": "dft", "energy_above_hull_meV_per_atom": 33, "magnetic_order": "antiferromagnetic"}, "notes_on_the_results": {"notes": ["Every transition is moved up by 0.57 eV, which makes the least direct gap 3.56 eV, as in HSE06. The band gap in HSE06 is 3.43 eV, and without phonons nothing is absorbed between the two.", "The transition across r²SCAN+U+rVV10's least direct gap is forbidden or nearly so: its Kane energy 2|p|²/m is under 0.01 eV. The first transition at that point whose mean Kane energy is 1 eV or more lies 0.38 eV higher.", "Some polarisation reaches 1 per μm at 3.77 eV, and at 3.92 eV all of them do, a spread of 0.15 eV. By axis, it is first reached at 3.77 eV across c and 3.92 eV along c.", "Up to 11 eV, the mean ε₂, smoothed by 0.1 eV, has peaks of 2.6 at 4.3 eV, 3.5 at 4.9 eV, 6.0 at 6.4 eV and 4.3 at 8.9 eV.", "The remaining notes are on the crystal's structure and ground state.", "The crystal's relaxation began in space group C2/m with 12 atoms in the primitive cell, and ended within 0.03 Å of the higher symmetry of space group R-3m."]}, "run_times": {"this_property": ["HSE06 single point with band energies (24 atoms, 16 k-points, bands at 3 k-points, spin-polarised): 48 s on 32 vCPUs (Intel Xeon).", "r²SCAN+U+rVV10 single point with independent-particle optics (24 atoms, 64 k-points, 267 bands, k·p interpolation between the k-points, spin-polarised): 87 s on 16 vCPUs (AMD EPYC).", "r²SCAN+U+rVV10 single point with independent-particle optics (24 atoms, 64 k-points, 1 k-point for the optics, 82 empty bands, spin-polarised): 35 s on 16 vCPUs (Intel Xeon).", "Together these used 58 vCPU-minutes."]}}